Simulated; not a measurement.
{"formula": "Rb2PaWO6", "space_group": "Fm-3m", "property": "optical response and colour of a metal", "method": {"name": "r²SCAN", "program": "dft", "known_error": "In our tests on 21 metals, its reflectance near 633 nm missed the measured one by 4 percentage points in the median, but by 19 to 28 in copper, TiN and AuAl₂, and in an earlier test by 38 in VN."}, "notes": ["The spectrum is that of independent particles, without local fields or spin–orbit coupling. The free electrons' damping isn't calculated, but taken as 0.1 eV. The transitions between bands are smeared by 0.1 eV, and their lifetimes, which would smooth peaks and dips, are left out.", "A reflectance is a flat surface's at normal incidence, and the colour is that of its mirror reflection in daylight. They and ε are means over polarisations. The film is free-standing and has that mean ε, and the sunlight is AM1.5G. The sphere is far smaller than the wavelength, and a value for a range is a mean over photon energy. The dip is the lowest clear local minimum from 390 to 750 nm, and its place is only rough.", "These are the figures of the magnetic order that is given, and can change much with that order. The plasma energy and colour can be far off if the moments are false. Correlation, which makes the electrons of a narrow f band heavier, is left out, so the real plasma energies are probably lower. r²SCAN misplaces the f levels of Pa, so the transitions from or to them are unreliable.", "The lowest plasmon is taken as the first energy at which ε₁ rises through zero with an ε₂ under 2, or under 5 if that zero is sharp. The strongest peak of energy loss can lie far higher.", "The remaining notes are on the crystal's structure and ground state.", "Few compounds of Pa have been made, so a missing competing phase is likelier than usual.", "Without a U, r²SCAN can turn an insulating oxide or halide with moments into a metal.", "The magnetic orders were compared without spin–orbit coupling, which is strong on W, and can change which is lowest.", "r²SCAN can give a metal moments that are too large, or that the real one lacks, and can choose the wrong order."], "caution": "The crystal's structure or ground state is in some doubt; see the notes after the results.", "structure": {"cell": {"a": 8.367}, "sites": [["Rb", "8c", 0.25, 0.25, 0.25], ["Pa", "4a", 0, 0, 0], ["W", "4b", 0.5, 0.5, 0.5], ["O", "24e", 0.2643, 0, 0]], "relaxed_in": "r²SCAN", "starting_structure": "a calculated one from the Alexandria database"}, "values": {"unscreened_plasma_energy_of_free_electrons_eV": 1.72, "lowest_plasmon_eV": 0.79, "interband_onset_eV": null, "width_of_clear_window_above_plasmon_eV": 0.0, "reflectance_percent": {"450 nm": 12, "550 nm": 9, "633 nm": 6, "650 nm": 6}, "permittivity_at_633_nm": {"ε1": 2.3, "ε2": 1.0}, "dip_in_reflectance": {"wavelength_nm": 640, "reflectance_percent": 6}, "interband_ε2": {"0.5 eV": 4.9, "0.75 eV": 1.3, "1 eV": 1.5, "1.25 eV": 6.5, "1.5 eV": 3.7, "2 eV": 0.89, "3 eV": 0.0, "5 eV": 6.9}, "colour_CIELAB": {"L*": 35, "a*": 1, "b*": -11, "C*": 11}, "sunlight_absorbed_by_an_opaque_piece_percent": 82, "daylight_through_a_10_nm_film_percent": 91, "absorption_of_a_small_sphere_in_water_um2_per_um3": {"400 to 700 nm": 2.9, "700 to 1350 nm": 11}, "mean_interband_ε2_from_800_to_2500_nm": 3.3}, "ground_state": {"method": "r²SCAN", "program": "dft", "energy_above_hull_meV_per_atom": 88, "magnetic_order": "ferromagnetic"}, "notes_on_the_results": {"notes": ["With the transitions between bands, the lowest plasmon lies at 0.79 eV, where the mean ε₁ rises through zero and ε₂, with the free electrons' part, is 1.8.", "Up to 8 eV, the mean ε₂ of the transitions between bands has local peaks of 6.7 at 1.3 eV and 7.7 at 4.9 eV. It is already over 1 at 0.3 eV, the lowest energy that is looked at, so no onset is given. But it falls under 1 higher up. Counting only energies below 5 eV, it stays there longest from 1.96 eV, and that stretch ends at 3.68 eV. It is over 1 at the plasmon, so no clear window, in which it would stay under 1, opens there.", "Between 0.5 and 5 eV, a small sphere of it in water absorbs with its most prominent peak at 0.68 eV, where its cross-section for each volume is 25 μm² per μm³ and ε is −2.8 + 2.7i. By 5 eV that cross-section has risen further, to 45. The sphere's plasmon needs ε₁ near −3.5 and a small ε₂.", "The remaining notes are on the crystal's structure and ground state.", "The crystal's relaxation began in space group I4/mmm with 10 atoms in the primitive cell, and ended within 0.03 Å of the higher symmetry of space group Fm-3m.", "The W ions lie on a symmetry axis and, by a rough count from the net moment, may have their d level partly filled. Uniform strains that split it led to no clearly lower state, but no run started from a Jahn–Teller distortion that alternates from ion to ion. So r²SCAN could have missed a gap that needs such a distortion, or an order of the orbitals or charges."]}, "run_times": {"this_property": ["r²SCAN single point with independent-particle optics (10 atoms, 864 k-points, 63 empty bands, k·p interpolation between the k-points, spin-polarised): 55 min on 4 vCPUs (Intel Xeon)."]}}